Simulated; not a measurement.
{"material": "YRh on ZnO(0001)", "family": "contacts to zinc oxide and gallium oxide", "design": {"semiconductor": "ZnO", "face": "(0001)", "contact": "YRh"}, "name": "YRh on ZnO(0001)", "semiconductor": "ZnO", "semiconductor_face": "(0001)", "contact": "YRh", "contact_structure": "relaxed from COD 2310893", "contact_space_group": "Pm-3m", "spin": "none, so any magnetic order is left out", "terminating_element": null, "segregated_element": null, "method": "Periodic cells of alternating semiconductor and contact, each with two interfaces and its own orientation of the contact, which takes the strain. The learned potential PET-MAD chose each cell's endings and arrangement. Our DFT code then relaxed all but the semiconductor's middle in r²SCAN (PAW, 480 eV). A barrier joins r²SCAN's Fermi level to the bulk's HSE06 band edges through the electrostatic potential in that middle, with spin–orbit coupling in the valence edge. It is the named face's, and the interface energy is the mean of that face's and the opposite one's. The interface energy is against the bulk semiconductor and the strained contact, whose strain energy is the learned potential's, at the chemical potentials given, which are in the middle of any range that is left free, and against the pure element for any added atoms. That with no reservoir has each cell at the potentials that favour it least, of those that the two crystals allow. A relaxation has settled once its forces are under 0.12 eV/Å and the next step promises under 0.03 eV, or once they are under 0.35 eV/Å and two steps have gained under 0.03 eV.", "check_against_measurements": {"summary": "This method failed its comparison with measurements on such contacts. Against published electron barriers of 28 contacts on ZnO and β-Ga₂O₃, it was 0.57 eV off (root mean square), and 0.28 eV too low on average. The difference between two contacts was 0.75 eV off, which is worse than the 0.25 eV of predicting none, as it makes barriers vary with the metal far more than measured ones do. Compounds and interface energies are unchecked. That comparison came before the search was made to favour stoichiometric faces, and a rerun of most of its cases was still worse than predicting none. The calculated gaps of ZnO and β-Ga₂O₃ are only 2.50 and 4.19 eV, against a measured 3.35 (as quoted in Allen's thesis, University of Canterbury, 2008) and 4.88 (as quoted by Mock et al., Physical Review B 96, 245205, 2017), so hole barriers are probably too low. So these values are this method's, and aren't known to be a real contact's.", "properties": {}}, "notes": ["on this polar face the barrier is rough, as the potential's slope in the semiconductor's middle is followed in a straight line to the face", "every interface is clean and at 0 K; the search lets the outer 3 to 4 Å of each crystal mix, which for a reactive metal can take up most or all of the contact, as that may be only 11 Å thick", "the search is short and can miss the lowest arrangement, and the barriers have no image lowering or band bending", "the k-mesh is shifted to leave out the zone's centre, so states at a band's very edge aren't sampled; a negative barrier means that the Fermi level lies in the band, and its size is rough", "VASP supplied the band edges' small steps from the k-mesh to the true extrema, and the spin–orbit shift", "in choosing the cells, any more or less O than a stoichiometric face has was priced at whichever end of the semiconductor's range of chemical potentials favours it least", "the search could add or remove outer atoms, so the element that meets the contact needn't be the one that usually ends this face"], "caution": "Some of these results are doubtful; see the notes after them.", "electron_barrier_eV": -0.63, "hole_barrier_eV": 3.13, "hse06_band_gap_eV": 2.5, "interface_energy_J_per_m2": -2.49, "interface_energy_with_no_reservoir_J_per_m2": -0.17, "values_are": "means over the cells", "cells_without_a_result": 0, "barrier_standard_error_eV": 0.27, "barrier_standard_error_is": "from the 0.27 eV by which such a contact's cells usually scatter", "chemical_potentials_against_the_elements_eV": {"Zn": -1.64, "O": -1.64, "Y": -0.89, "Rh": -0.89}, "cells": [{"contact_face": "(111)", "contact_strains_percent": [2.4, 2.4], "area_angstrom2": 63.6, "formula": "O70Rh18Y24Zn62", "electron_barrier_eV": -0.63, "hole_barrier_eV": 3.13, "interface_energy_J_per_m2": -2.49, "rough_electron_barrier_at_the_opposite_face_eV": -0.33, "depth_of_the_deepest_atom_whose_bonding_differs_from_the_bulks_angstrom": 5.5, "k_mesh": [4, 4, 1], "largest_force_eV_per_angstrom": 0.101, "relaxation_settled": true, "thickest_mixed_layer_angstrom": 2.5, "contact_atoms": 42, "contact_atoms_over_3.6_angstrom_from_the_semiconductors": 23, "structure_from_the_learned_potential": {"lattice_angstrom": [[-1.619, 8.415, 0.0], [-6.478, -5.61, 0.0], [-2.187, 0.351, 39.546]], "species": ["Rh", "Rh", "Rh", "Y", "Y", "Y", "Rh", "Rh", "Rh", "Y", "Y", "Y", "O", "O", "O", "O", "O", "O", "Y", "O", "Zn", "Zn", "Zn", "Zn", "Zn", "Zn", "O", "O", "O", "O", "O", "O", "O", "Zn", "Zn", "Zn", "Zn", "Zn", "Zn", "Zn", "O", "O", "O", "O", "O", "O", "O", "Zn", "Zn", "Zn", "Zn", "Zn", "Zn", "Zn", "O", "O", "O", "O", "O", "O", "O", "Zn", "Zn", "Zn", "Zn", "Zn", "Zn", "Zn", "O", "O", "O", "O", "O", "O", "O", "Zn", "Zn", "Zn", "Zn", "Zn", "Zn", "Zn", "O", "O", "O", "O", "O", "O", "O", "Zn", "Zn", "Zn", "Zn", "Zn", "Zn", "Zn", "O", "O", "O", "O", "O", "O", "O", "Zn", "Zn", "Zn", "Zn", "Zn", "Zn", "Zn", "Zn", "Zn", "Zn", "Zn", "Zn", "Zn", "O", "Zn", "O", "O", "O", "O", "O", "O", "Zn", "Zn", "Zn", "Zn", "Zn", "O", "Zn", "O", "O", "O", "O", "O", "O", "Y", "Y", "Y", "Zn", "O", "O", "O", "O", "O", "O", "O", "Y", "Y", "Y", "Y", "Rh", "Rh", "Y", "Rh", "Rh", "Rh", "Rh", "Y", "Y", "Y", "Rh", "Rh", "Rh", "Y", "Y", "Y", "Rh", "Rh", "Rh", "Y", "Y", "Y"], "cartesian_positions_angstrom": [[-1.124, -0.108, -15.625], [-5.896, -0.971, -15.6], [-4.329, 3.722, -15.593], [-1.621, 2.744, -15.09], [-3.248, -1.925, -14.763], [-6.464, 1.815, -14.615], [-2.059, 5.536, -14.019], [-3.768, 1.018, -14.036], [-5.529, -3.863, -13.982], [-1.46, 0.433, -12.617], [-6.248, -1.61, -12.552], [-3.592, 3.784, -12.557], [-1.621, 2.838, -11.175], [-4.958, -2.695, -10.838], [-3.081, 0.006, -10.855], [-3.297, 5.468, -10.842], [-6.432, -0.266, -10.775], [-0.253, 0.087, -10.77], [-6.472, 1.867, -10.649], [-4.639, 2.962, -10.769], [-6.52, -3.652, -10.113], [-3.119, 1.825, -10.115], [-1.694, 4.611, -10.087], [-5.008, 4.826, -10.054], [-4.643, -0.89, -10.056], [-1.685, -1.151, -10.034], [-6.477, 1.87, -8.382], [-6.493, -3.725, -8.179], [-3.213, 1.872, -8.182], [-1.626, 4.66, -8.161], [-4.901, 4.69, -8.13], [-4.821, -0.905, -8.131], [-1.61, -0.979, -8.116], [-4.881, 2.784, -7.564], [-8.065, 2.791, -7.556], [-6.475, 0.034, -7.556], [-1.619, 2.803, -7.456], [-4.892, -2.776, -7.462], [-3.254, 5.566, -7.45], [-3.199, 0.013, -7.455], [-4.869, -2.8, -5.524], [-6.477, 0.016, -5.598], [-3.231, 0.009, -5.518], [-4.869, 2.799, -5.604], [0.013, -0.004, -5.598], [-1.62, 2.806, -5.524], [-3.239, 5.6, -5.514], [-6.481, -3.76, -4.885], [-1.6, 4.684, -4.885], [-4.867, -0.922, -4.89], [-6.477, 1.871, -4.892], [-1.603, -0.933, -4.89], [-3.257, 1.885, -4.885], [-4.869, 4.659, -4.89], [-6.478, -3.74, -2.929], [-1.619, 4.675, -2.929], [-4.858, -0.935, -2.929], [-6.478, 1.87, -2.929], [-1.619, -0.935, -2.929], [-3.239, 1.87, -2.929], [-4.858, 4.675, -2.929], [-4.858, -2.805, -2.296], [-6.478, 0.0, -2.296], [-3.239, 0.0, -2.296], [-4.858, 2.805, -2.296], [0.0, 0.0, -2.296], [-1.619, 2.805, -2.296], [-3.239, 5.61, -2.296], [-4.858, -2.805, -0.316], [-6.478, 0.0, -0.316], [-3.239, 0.0, -0.316], [-4.858, 2.805, -0.316], [0.0, 0.0, -0.316], [-1.619, 2.805, -0.316], [-3.239, 5.61, -0.316], [-6.478, -3.74, 0.316], [-1.619, 4.675, 0.316], [-4.858, -0.935, 0.316], [-6.478, 1.87, 0.316], [-1.619, -0.935, 0.316], [-3.239, 1.87, 0.316], [-4.858, 4.675, 0.316], [-6.478, -3.74, 2.296], [-1.619, 4.675, 2.296], [-4.858, -0.935, 2.296], [-6.478, 1.87, 2.296], [-1.619, -0.935, 2.296], [-3.239, 1.87, 2.296], [-4.858, 4.675, 2.296], [-4.858, -2.805, 2.929], [-6.478, 0.0, 2.929], [-3.239, 0.0, 2.929], [-4.858, 2.805, 2.929], [0.0, 0.0, 2.929], [-1.619, 2.805, 2.929], [-3.239, 5.61, 2.929], [-4.816, -2.828, 4.899], [-6.512, -0.06, 4.954], [-3.239, 0.04, 4.931], [-4.899, 2.792, 4.996], [0.017, 0.006, 4.928], [-1.576, 2.814, 4.936], [-3.286, 5.689, 4.876], [-6.411, -3.748, 5.762], [-1.743, 4.694, 5.405], [-4.837, -0.971, 5.251], [-6.526, 1.828, 5.593], [-1.597, -0.867, 5.786], [-3.229, 1.921, 5.335], [-4.82, 4.729, 5.778], [-4.892, -3.796, 7.898], [-2.966, -0.927, 8.017], [-0.267, -0.953, 8.0], [-3.385, 4.719, 8.028], [-4.853, 1.868, 8.254], [-6.442, -0.81, 8.081], [-6.501, 1.097, 7.608], [-1.389, 1.933, 8.04], [-4.777, -1.732, 8.501], [-6.411, -4.796, 8.836], [-1.583, 3.886, 8.633], [-4.952, 3.693, 8.831], [-3.148, 1.046, 8.622], [-1.607, -1.976, 9.072], [-4.746, -1.887, 10.464], [-6.409, -4.951, 10.724], [-4.96, 3.72, 10.751], [-1.596, 4.052, 10.628], [-3.033, 1.082, 10.631], [-1.471, 2.06, 11.207], [-1.694, -1.862, 11.042], [-4.901, -3.7, 11.337], [-3.303, 4.629, 11.47], [-3.346, -0.765, 11.347], [-6.293, -1.055, 11.467], [-4.519, 2.015, 11.695], [-0.204, -0.893, 11.773], [-6.526, -2.907, 12.761], [-4.839, 0.12, 12.838], [-3.591, 3.372, 13.328], [-7.772, 1.87, 13.567], [-1.626, 3.733, 13.904], [-6.472, -4.659, 14.158], [-3.462, 1.332, 14.302], [-6.224, 1.021, 14.325], [-5.315, -1.801, 14.405], [-2.404, 6.675, 15.331], [-4.673, 3.955, 15.239], [-1.764, 0.399, 15.397], [-7.171, -0.738, 15.418], [-5.184, -3.746, 15.679], [-4.916, 1.782, 16.04], [-4.238, -1.05, 16.152], [-7.537, 1.769, 17.027], [-2.211, -2.765, 16.729], [-0.928, 2.153, 17.519], [-3.045, 0.362, 18.075], [-1.52, 4.81, 18.208], [-4.701, -4.6, 18.31], [-0.654, -0.538, 19.175], [-3.638, 3.021, 19.017], [-5.306, -1.623, 18.698], [-5.972, 1.204, 19.744], [-1.081, 2.216, 20.14], [-2.702, -2.587, 19.917], [-3.375, 0.25, 20.936], [-4.815, -4.369, 20.968], [-1.566, 4.975, 20.946], [-0.59, -0.628, 22.019], [-3.759, 3.07, 21.791], [-5.429, -1.59, 21.897], [-6.024, 1.214, 22.801], [-1.06, 2.112, 22.872], [-2.697, -2.453, 22.822]]}, "structure_relaxed_in_r2scan": {"lattice_angstrom": [[-1.619, 8.415, 0.0], [-6.478, -5.61, 0.0], [-2.172, 0.377, 39.575]], "species": ["Rh", "Rh", "Rh", "Y", "Y", "Y", "Rh", "Rh", "Rh", "Y", "Y", "Y", "O", "O", "O", "O", "O", "O", "Y", "O", "Zn", "Zn", "Zn", "Zn", "Zn", "Zn", "O", "O", "O", "O", "O", "O", "O", "Zn", "Zn", "Zn", "Zn", "Zn", "Zn", "Zn", "O", "O", "O", "O", "O", "O", "O", "Zn", "Zn", "Zn", "Zn", "Zn", "Zn", "Zn", "O", "O", "O", "O", "O", "O", "O", "Zn", "Zn", "Zn", "Zn", "Zn", "Zn", "Zn", "O", "O", "O", "O", "O", "O", "O", "Zn", "Zn", "Zn", "Zn", "Zn", "Zn", "Zn", "O", "O", "O", "O", "O", "O", "O", "Zn", "Zn", "Zn", "Zn", "Zn", "Zn", "Zn", "O", "O", "O", "O", "O", "O", "O", "Zn", "Zn", "Zn", "Zn", "Zn", "Zn", "Zn", "Zn", "Zn", "Zn", "Zn", "Zn", "Zn", "O", "Zn", "O", "O", "O", "O", "O", "O", "Zn", "Zn", "Zn", "Zn", "Zn", "O", "Zn", "O", "O", "O", "O", "O", "O", "Y", "Y", "Y", "Zn", "O", "O", "O", "O", "O", "O", "O", "Y", "Y", "Y", "Y", "Rh", "Rh", "Y", "Rh", "Rh", "Rh", "Rh", "Y", "Y", "Y", "Rh", "Rh", "Rh", "Y", "Y", "Y", "Rh", "Rh", "Rh", "Y", "Y", "Y"], "cartesian_positions_angstrom": [[-1.128, -0.118, -15.686], [-5.89, -0.994, -15.646], [-4.315, 3.71, -15.655], [-1.621, 2.734, -15.079], [-3.237, -1.946, -14.81], [-6.456, 1.804, -14.655], [-2.039, 5.53, -14.044], [-3.78, 1.014, -14.049], [-5.558, -3.895, -14.009], [-1.481, 0.355, -12.657], [-6.2, -1.603, -12.575], [-3.579, 3.834, -12.545], [-1.632, 2.864, -11.128], [-4.963, -2.7, -10.812], [-3.093, 0.01, -10.827], [-3.292, 5.482, -10.796], [-6.422, -0.256, -10.784], [-0.266, 0.082, -10.782], [-6.477, 1.876, -10.649], [-4.649, 2.978, -10.772], [-6.544, -3.652, -10.135], [-3.119, 1.839, -10.132], [-1.676, 4.618, -10.086], [-5.002, 4.831, -10.047], [-4.655, -0.895, -10.053], [-1.692, -1.126, -10.022], [-6.479, 1.872, -8.388], [-6.495, -3.73, -8.186], [-3.22, 1.874, -8.185], [-1.62, 4.666, -8.151], [-4.907, 4.69, -8.115], [-4.823, -0.901, -8.12], [-1.609, -0.98, -8.098], [-4.881, 2.784, -7.569], [-8.063, 2.795, -7.56], [-6.474, 0.04, -7.556], [-1.62, 2.802, -7.47], [-4.902, -2.775, -7.471], [-3.253, 5.562, -7.455], [-3.198, 0.021, -7.462], [-4.873, -2.797, -5.52], [-6.477, 0.017, -5.587], [-3.23, 0.01, -5.513], [-4.87, 2.799, -5.596], [0.012, -0.003, -5.59], [-1.621, 2.806, -5.523], [-3.241, 5.599, -5.507], [-6.483, -3.756, -4.895], [-1.601, 4.683, -4.896], [-4.865, -0.92, -4.9], [-6.477, 1.874, -4.9], [-1.604, -0.933, -4.9], [-3.256, 1.886, -4.895], [-4.873, 4.662, -4.901], [-6.478, -3.74, -2.929], [-1.619, 4.675, -2.929], [-4.858, -0.935, -2.929], [-6.478, 1.87, -2.929], [-1.619, -0.935, -2.929], [-3.239, 1.87, -2.929], [-4.858, 4.675, -2.929], [-4.858, -2.805, -2.296], [-6.478, 0.0, -2.296], [-3.239, 0.0, -2.296], [-4.858, 2.805, -2.296], [0.0, 0.0, -2.296], [-1.619, 2.805, -2.296], [-3.239, 5.61, -2.296], [-4.858, -2.805, -0.316], [-6.478, 0.0, -0.316], [-3.239, 0.0, -0.316], [-4.858, 2.805, -0.316], [0.0, 0.0, -0.316], [-1.619, 2.805, -0.316], [-3.239, 5.61, -0.316], [-6.478, -3.74, 0.316], [-1.619, 4.675, 0.316], [-4.858, -0.935, 0.316], [-6.478, 1.87, 0.316], [-1.619, -0.935, 0.316], [-3.239, 1.87, 0.316], [-4.858, 4.675, 0.316], [-6.478, -3.74, 2.296], [-1.619, 4.675, 2.296], [-4.858, -0.935, 2.296], [-6.478, 1.87, 2.296], [-1.619, -0.935, 2.296], [-3.239, 1.87, 2.296], [-4.858, 4.675, 2.296], [-4.858, -2.805, 2.929], [-6.478, 0.0, 2.929], [-3.239, 0.0, 2.929], [-4.858, 2.805, 2.929], [0.0, 0.0, 2.929], [-1.619, 2.805, 2.929], [-3.239, 5.61, 2.929], [-4.779, -2.873, 4.916], [-6.52, -0.097, 4.952], [-3.265, 0.026, 4.923], [-4.908, 2.752, 4.964], [0.007, 0.004, 4.943], [-1.579, 2.796, 4.91], [-3.258, 5.722, 4.855], [-6.422, -3.735, 5.796], [-1.767, 4.661, 5.445], [-4.844, -1.012, 5.26], [-6.537, 1.797, 5.578], [-1.621, -0.876, 5.777], [-3.224, 1.909, 5.328], [-4.742, 4.667, 5.754], [-4.944, -3.735, 7.971], [-2.935, -0.886, 8.034], [-0.279, -0.959, 8.031], [-3.378, 4.694, 7.982], [-4.864, 1.907, 8.26], [-6.448, -0.801, 8.08], [-6.499, 1.103, 7.592], [-1.362, 1.981, 8.093], [-4.759, -1.696, 8.496], [-6.425, -4.824, 8.862], [-1.567, 3.908, 8.688], [-4.993, 3.724, 8.828], [-3.157, 1.082, 8.627], [-1.607, -2.003, 9.07], [-4.753, -1.874, 10.464], [-6.415, -4.96, 10.753], [-4.965, 3.723, 10.752], [-1.607, 4.057, 10.664], [-3.04, 1.093, 10.639], [-1.474, 2.057, 11.223], [-1.702, -1.865, 11.057], [-4.914, -3.688, 11.333], [-3.314, 4.625, 11.492], [-3.354, -0.759, 11.34], [-6.293, -1.057, 11.471], [-4.525, 2.014, 11.694], [-0.212, -0.901, 11.794], [-6.522, -2.911, 12.778], [-4.847, 0.119, 12.848], [-3.605, 3.359, 13.345], [-7.81, 1.852, 13.602], [-1.637, 3.717, 13.908], [-6.455, -4.657, 14.169], [-3.467, 1.316, 14.308], [-6.232, 1.009, 14.332], [-5.332, -1.792, 14.388], [-2.433, 6.693, 15.309], [-4.684, 3.963, 15.243], [-1.757, 0.44, 15.414], [-7.188, -0.741, 15.411], [-5.183, -3.733, 15.696], [-4.93, 1.785, 16.051], [-4.255, -1.054, 16.166], [-7.504, 1.774, 17.021], [-2.215, -2.749, 16.726], [-0.913, 2.221, 17.483], [-3.026, 0.385, 18.078], [-1.533, 4.852, 18.187], [-4.572, -4.616, 18.293], [-0.644, -0.495, 19.142], [-3.602, 3.039, 19.021], [-5.306, -1.625, 18.674], [-5.985, 1.178, 19.668], [-1.105, 2.191, 20.148], [-2.675, -2.552, 19.905], [-3.384, 0.249, 20.913], [-4.797, -4.356, 20.93], [-1.544, 4.993, 20.922], [-0.578, -0.611, 21.994], [-3.744, 3.1, 21.8], [-5.411, -1.584, 21.88], [-6.017, 1.241, 22.808], [-1.054, 2.128, 22.87], [-2.672, -2.453, 22.817]]}}], "notes_on_the_results": {"notes": ["in cell 1 one or more of the contact's atoms have at least four O neighbours, as in their oxide, which the mixed layer's thickness can miss; the barrier is that of this reacted interface", "in cell 1 the two interfaces together hold much more O than the semiconductor's formula gives, as the search could add and remove atoms; a real contact with less O to draw on could have another barrier", "at electron barriers under 0.37 eV the Fermi level is inside r²SCAN's own conduction band, whose electrons may hold the barrier up", "in its cell the two crystals have mixed, so the interface isn't abrupt: the barrier there is that of the mixed layer found, and not of the contact's own crystal and face, and the interface energy includes the heat of that reaction, as far as this thin cell and short search let it go", "the search could add or remove atoms at the chemical potentials given, as if from a reservoir, and the interface energy includes what that gained; had the two crystals been their only source, with pure elements left over, the same cells would give −0.17 J/m², or less if those elements reacted in turn"]}, "run_times": ["structure search with the learned potential PET-MAD (174 atoms): 934 s on 16 vCPUs (AMD EPYC).", "r²SCAN relaxation in our DFT code (174 atoms): 174 s on 16 vCPUs (Intel Xeon).", "r²SCAN single point in our DFT code (174 atoms): 1,045 s on 16 vCPUs (Intel Xeon)."]}